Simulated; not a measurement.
{"formula": "Ca3Mg9Rh2", "space_group": "Immm", "property": "relaxed structure and formation energy", "method": {"name": "r²SCAN", "program": "dft", "known_error": "On alloys and other crystals with few anions or none in our tests, it missed measured formation enthalpies by 0.05 eV per atom and volumes by 1.5% on average. Its competing phases and elements may have used any of our builds. Put on one zero, their energies agreed within 0.13 meV per atom in nine of ten, but about one magnetic run in fifty ended in another state."}, "notes": ["A learned potential took the relaxation's first steps, and DFT finished it. No distortion of lower symmetry was looked for, except any that an order of spins or orbitals brings, so the crystal may be unstable against one.", "The hull is built from a list of measured and predicted phases of these elements, in the same method. Most of those were relaxed by a learned potential and then loosely by DFT, which in a few left the potential's cell as it was.", "In our tests the cohesive energies of 22 transition metals missed by 0.4 eV per atom on average, and a compound carries its elements' errors in proportion.", "The states at the Fermi level are averaged over about 0.1 eV.", "A label such as Ca1 counts that element's sites, in the structure's order.", "The formation energy is relative to fcc Ca, hcp Mg and fcc Rh.", "Our list of phases has no other structure of this formula, so none was compared."], "structure": {"cell": {"a": 4.851, "b": 10.953, "c": 12.441}, "sites": [["Ca", "2a", 0, 0, 0], ["Ca", "4i", 0, 0, 0.3092], ["Mg", "2d", 0.5, 0, 0.5], ["Mg", "8l", 0, 0.2845, 0.1217], ["Mg", "8l", 0, 0.3554, 0.369], ["Rh", "4h", 0, 0.1594, 0.5]], "relaxed_in": "r²SCAN", "before_relaxation": {"source": "a calculated one from the Alexandria database", "space_group": "Immm", "cell": {"a": 4.754, "b": 11.268, "c": 12.458}, "sites": [["Ca", "2a", 0, 0, 0], ["Ca", "4i", 0, 0, 0.3072], ["Mg", "2d", 0.5, 0, 0.5], ["Mg", "8l", 0, 0.2855, 0.1221], ["Mg", "8l", 0, 0.3585, 0.3688], ["Rh", "4h", 0, 0.1599, 0.5]]}}, "values": {"formation_energy_eV_per_atom": -0.152, "energy_above_hull_meV_per_atom": 114, "cohesive_energy_eV_per_atom": 2.47, "band_gap_eV": 0.0, "states_at_fermi_level_per_eV_per_atom": 0.53, "unenhanced_sommerfeld_coefficient_mJ_per_K2_per_mol_of_atoms": 1.24, "density_g_per_cm3": 2.74, "volume_Å3_per_atom": 23.61, "magnetic_order": "none", "dimensions_of_bonding": 3, "is_polar": false, "nearest_neighbours_Å": {"Mg–Rh": 2.7, "Mg–Mg": 2.8, "Ca–Rh": 2.95, "Ca–Mg": 3.32}, "neighbours": {"Ca1": "12 Mg (8 at 3.32 and 4 at 3.46 Å) and 2 Ca at 3.85 Å", "Ca2": "2 Rh at 2.95 Å (73° apart), 10 Mg (2 at 3.39, 4 at 3.49 and 4 at 3.65 Å) and 1 Ca at 3.85 Å", "Mg1": "4 Mg at 2.80 Å, 4 Rh at 2.99 Å and 4 Ca at 3.39 Å", "Mg2": "5 Mg at 2.80 to 3.17 Å, 2 Rh at 2.93 Å and 3 Ca (1 at 3.46 and 2 at 3.49 Å)", "Mg3": "1 Rh at 2.70 Å, 5 Mg (2 at 2.87, 2 at 3.17 and 1 at 3.26 Å) and 4 Ca (2 at 3.32 and 2 at 3.65 Å)", "Rh": "8 Mg (2 at 2.70, 4 at 2.93 and 2 at 2.99 Å) and 2 Ca at 2.95 Å"}, "shortest_distances_of_other_pairs_Å": {"Rh–Rh": 3.49}, "lowest_mixture_of_other_formulas": [{"formula": "CaMg2Rh", "space_group": "Pnma", "share_of_atoms": 0.435, "formation_energy_eV_per_atom": -0.385, "structure_is_by_analogy": true}, {"formula": "CaMg2", "space_group": "P6_3/mmc", "share_of_atoms": 0.317, "formation_energy_eV_per_atom": -0.131, "structure_is_from": "the Materials Project"}, {"formula": "Mg44Rh7", "space_group": "F-43m", "share_of_atoms": 0.248, "formation_energy_eV_per_atom": -0.228, "structure_is_from": "the Materials Project"}], "energy_above_that_mixture_meV_per_atom": 114}, "notes_on_the_results": {"notes": ["No moments survive from a start with parallel spins."]}, "run_times": {"relaxation_and_ground_state": ["The learned potential PET-MAD, first guess at the structure, which DFT may not use (14 atoms): 12 s on 4 vCPUs (AMD EPYC).", "r²SCAN single point, 2 runs (14 atoms): 30 s (135 k-points, light settings) and 36 s (24 k-points, spin-polarised) on 4 vCPUs (Intel Xeon).", "r²SCAN single point, 2 runs (14 atoms): 15 s (320 k-points) and 15 s (135 k-points, spin-polarised, light settings) on 16 vCPUs (Intel Xeon).", "r²SCAN relaxation, 2 runs (14 atoms): 16 s (320 k-points, 4 steps) and 21 s (135 k-points, 5 steps) on 16 vCPUs (Intel Xeon).", "r²SCAN single point with band energies (14 atoms, 144 k-points, bands at 114 k-points): 17 s on 16 vCPUs (Intel Xeon).", "Together these used 28 vCPU-minutes."]}}